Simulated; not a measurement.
{"formula": "Rb4AgPu3O12", "space_group": "Im-3m", "property": "effective masses", "method": {"name": "r²SCAN without spin–orbit coupling or phonons, as the bare bands' conductivity masses, averaged over each edge's carriers at 300 K", "program": "The DFT code and BoltzTraP2 26.3.1"}, "notes": ["The distance to the next band is the least at one k-point, among the states within 0.1 eV of the edge.", "The masses are averaged over magnetic domains.", "The moments are held in their order, which a real crystal may have lost at 300 K. Another order, even of nearly the same energy, can halve or double a heavy mass.", "The calculated cell is nearly 8 copies of a smaller one. That folds the bands, so the next band can be the same one, brought from another wavevector.", "In reality an actinide's 5f bands are much changed by spin–orbit coupling and by correlation, which are left out, so the figures for any edge that is made of them are only a rough guide.", "The remaining notes are on the crystal's structure and ground state.", "A partly filled 5f shell has several states in r²SCAN, and a calculation can end in one that is up to 0.1 eV per atom above the lowest, with another gap and another ranking of the magnetic orders.", "r²SCAN puts the filled 5f levels of plutonium too high and the empty ones too low, so the real gap may be much wider than r²SCAN's, as it was by 1.5 to 2 eV in our tests of three dioxides.", "r²SCAN can choose the wrong magnetic order, or give one to a crystal that really has none."], "caution": "Some of these results are doubtful; see the notes after them.", "structure": {"cell": {"a": 8.637}, "sites": [["Rb", "8c", 0.25, 0.25, 0.25], ["Ag", "2a", 0, 0, 0], ["Pu", "6b", 0, 0.5, 0.5], ["O", "12d", 0.25, 0, 0.5], ["O", "12e", 0.2847, 0, 0]], "relaxed_in": "r²SCAN", "starting_structure": "a calculated one from the Alexandria database"}, "values": {"electron_mass_mₑ": 4.7, "electron_density_of_states_mass_mₑ": 4.0, "effective_density_of_conduction_states_at_300_K_per_cm3": 2e+20, "distance_to_the_next_conduction_band_of_its_spin_eV": 0.06, "hole_mass_mₑ": 8.0, "hole_density_of_states_mass_mₑ": 8.0, "effective_density_of_valence_states_at_300_K_per_cm3": 5.6e+20, "distance_to_the_next_valence_band_of_its_spin_eV": 0.19}, "ground_state": {"method": "r²SCAN", "program": "dft", "energy_above_hull_meV_per_atom": 0, "magnetic_order": "antiferromagnetic"}, "notes_on_the_results": {"notes": ["The gap of these bands, 0.62 eV, is well under HSE06's, 2.13, so their edges may be other states than the real ones, or have other shapes.", "The remaining notes are on the crystal's structure and ground state.", "The ground state's moments on plutonium are the spins alone, without the orbital moments that spin–orbit coupling brings. The real moments on plutonium, and their order, may be quite different, or they may vanish.", "In its magnetic order, a distortion strains the crystal by up to 0.3% and shifts atoms by up to 0.08 Å, which is averaged out in the structure that is given.", "The ground state's band edges weren't searched for again with spin–orbit coupling, so its gap with that may be too wide."], "on_the_method": {"known_error": "We have no test on magnets or on bands as narrow as its electrons' and holes', whose masses depend strongly on the functional, and whose real carriers often hop as small polarons."}}, "run_times": {"this_property": ["r²SCAN single point with band energies, 8 runs (40 atoms, 128 k-points, spin-polarised): from 10 min (bands at 24 k-points) to 29 min (bands at 142 k-points) on 16 vCPUs (Intel Xeon), summing to 3.0 h.", "BoltzTraP2, band interpolation and Boltzmann transport (40 atoms, 14 bands, 322 irreducible k-points): 9 s on 4 vCPUs (Intel Xeon).", "Together these used 49 vCPU-hours."]}}